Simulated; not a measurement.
{"formula": "K4Ru2OF10", "space_group": "I4/mmm", "property": "refractive index and optical absorption", "method": {"name": "r²SCAN by independent particles, moved to HSE06's gap, without excitons, local fields, phonons or spin–orbit coupling", "program": "dft"}, "notes": ["The onsets share the error of HSE06's gap. In our tests on 13 compounds of Ru, Rh or Os without moments, to which it gave under 2.3 eV, HSE06's gap was always wider than the measured one, by 0.35 eV on average.", "Coordinates of k are in the reciprocal axes of the conventional cell."], "caution": "Some of these results are doubtful; see the notes after them.", "structure": {"cell": {"a": 6.034, "c": 15.235}, "sites": [["K", "4c", 0, 0.5, 0], ["K", "4d", 0, 0.5, 0.25], ["Ru", "4e", 0, 0, 0.1156], ["O", "2a", 0, 0, 0], ["F", "4e", 0, 0, 0.24], ["F", "16m", 0.2309, 0.2309, 0.1205]], "relaxed_in": "r²SCAN", "starting_structure": "a guess, made by putting other elements into another crystal's structure, and relaxing or resizing it with learned potentials"}, "values": {"refractive_index_at_long_wavelengths": 1.97, "electronic_permittivity": 4.27, "refractive_index_at_589_nm": 2.48, "refractive_index_at_589_nm_by_polarisation": {"across c": 1.56, "along c": 4.3}, "birefringence_at_long_wavelengths": 1.291, "birefringence_at_589_nm": 2.735, "abbe_number": null, "onset_of_direct_absorption_at_1_per_μm_eV": 2.48, "onset_above_band_gap_eV": 0.53, "onset_of_direct_absorption_at_10_per_μm_eV": 2.51, "direct_absorption_at_589_nm_per_μm": 0.27, "efficiency_of_an_ideal_solar_cell_0.5_μm_thick_by_direct_absorption_percent": 6.1}, "ground_state": {"method": "r²SCAN", "program": "dft", "energy_above_hull_meV_per_atom": 21, "magnetic_order": "none"}, "notes_on_the_results": {"notes": ["The shift to HSE06's gap, of 1.14 eV, is probably set by d or f levels. It would then be false for the other transitions, and this spectrum far from the real one.", "Every transition is moved up by 1.14 eV, which makes the least direct gap 1.95 eV, as in HSE06. That is also its band gap.", "The transition across r²SCAN's least direct gap, at the zone-boundary point k = (0.5, 0.5, 0), is forbidden or nearly so: its Kane energy 2|p|²/m is under 0.01 eV. No transition at that point up to 3.0 eV higher has a mean Kane energy of 1 eV.", "Direct absorption that is under 1 per μm, but can still matter in a thick piece, begins at the least direct gap of 1.95 eV.", "Some polarisation reaches 1 per μm at 2.47 eV, and at 2.59 eV all of them do, a spread of 0.12 eV. By axis, it is first reached at 2.59 eV across c and 2.47 eV along c.", "Up to 9 eV, the mean ε₂, smoothed by 0.1 eV, has 5 peaks, of which the lowest in energy and the most prominent are 28 at 2.6 eV, 2.0 at 5.4 eV, 4.2 at 8.1 eV and 4.2 at 9.0 eV.", "Light of 589 nm lies above the direct gap, so the index there is the real part of a complex one, which we haven't tested and which can change fast with the wavelength. The mean index rises by 2.4931 from 656 to 486 nm, for an Abbe number of 0.6, which doesn't count, since the crystal absorbs at or near those wavelengths.", "The mean indices, the absorption, its onsets and the efficiency are from n and k averaged over the three principal polarisations, whose permittivities are the eigenvalues of the complex tensor. The electronic permittivity is the mean of those eigenvalues in the static limit, and so needn't be the mean index squared. At 589 nm the three polarisations have indices of 1.56, 1.56 and 4.30, and coefficients 4πk/λ of 0.21, 0.21 and 0.41 per μm. Where the polarisations differ much, a real film or powder can be far from their mean, depending on its grains' size and orientation.", "Sunlight (AM1.5G) offers 15.7 mA/cm² above the band gap of 1.95 eV, of which a film 500 nm thick on a mirror, with no reflection at its front, absorbs 4.1. With only the radiative loss of a perfect absorber with that gap, a film's efficiency would be 6.1%. That is as uncertain as the absorption near the edge.", "At photon energies where a polarisation has a negative ε₁ and an ε₂ under 0.05, it reflects light and hardly absorbs it, so its k counts as zero in the absorption, the onsets and the efficiency. That holds for a uniform film, and for these smeared lines, which have no far tails. Lines with tails could absorb much of that light, and so could a film of very fine grains, unless all three ε₁ are negative. Counting that k would raise the efficiency from 6.1 to 11.1%. Part of the solar current comes from photon energies at which a polarisation has a negative ε₁, and a flat face would reflect over 90% of its light. Leaving those k out would lower the efficiency from 6.1 to 4.9%.", "The shift exceeds the gap that it corrects, so the strength of the absorption near the edge is uncertain.", "The remaining notes are on the crystal's structure and ground state.", "At its size, the gap in r²SCAN is typically 20 to 40% too narrow, by our tests, and can be under half the real one."], "on_the_method": {"known_error": "In our test on pyrite, in which so large a shift was set by d levels, this method put the edge of absorption over 1 eV too high."}}, "run_times": {"this_property": ["HSE06 single point with band energies (17 atoms, 75 k-points, bands at 4 k-points): 25 s on 16 vCPUs (AMD EPYC).", "r²SCAN single point with independent-particle optics (17 atoms, 147 k-points, 139 bands, k·p interpolation between the k-points): 1.7 min on 4 vCPUs (Intel Xeon).", "r²SCAN single point with independent-particle optics (17 atoms, 147 k-points, 1 k-point for the optics, 33 empty bands): 39 s on 4 vCPUs (Intel Xeon).", "Together these used 16 vCPU-minutes."]}}